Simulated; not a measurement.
{"formula": "Ga2NpF6", "space_group": "P-3m1", "property": "a calculation that gave no result", "of": {"calculation": "the peeling of one layer"}, "method": {"name": "the peeling of one layer, for the crystal as relaxed in r²SCAN+rVV10", "program": "The DFT code for the ground state"}, "notes": ["The remaining notes are on the crystal's structure and ground state.", "A partly filled 5f shell has several states in r²SCAN, and a calculation can end in one that is up to 0.1 eV per atom above the lowest, with another gap and another ranking of the magnetic orders.", "The ground state's moments on neptunium are the spins alone, without the orbital moments that spin–orbit coupling brings. The real moments on neptunium, and their order, may be quite different, or they may vanish.", "r²SCAN puts the filled 5f levels of neptunium too high and the empty ones too low, so the real gap may be much wider than r²SCAN's, as it was by 1.5 to 2 eV in our tests of three dioxides. Spin–orbit coupling, which is left out, splits the 5f bands of neptunium, and may change the band gap markedly.", "r²SCAN+rVV10 can choose the wrong magnetic order, or give one to a crystal that really has none."], "structure": {"cell": {"a": 5.827, "c": 6.071}, "sites": [["Ga", "2d", "1/3", "2/3", 0.4324], ["Np", "1a", 0, 0, 0], ["F", "6i", 0.1744, 0.8256, 0.2101]], "relaxed_in": "r²SCAN+rVV10", "starting_structure": "a calculated one from the Alexandria database"}, "ground_state": {"method": "r²SCAN+rVV10", "program": "dft", "energy_above_hull_meV_per_atom": 288, "magnetic_order": "antiferromagnetic"}, "notes_on_the_results": {"notes": ["One of the crystal's layers was to be taken out into vacuum, but the free layer's band gap or moments differ so much from the crystal's that its magnetic electrons may have settled in another state, so the two energies aren't compared."]}, "run_times": {"this_calculation": ["r²SCAN+rVV10 single point, 2 runs (spin-polarised): 33 s (18 atoms, 48 k-points) and 43 s (9 atoms, 16 k-points, cell with vacuum) on 4 vCPUs (AMD EPYC).", "r²SCAN+rVV10 single point (9 atoms, 16 k-points, spin-polarised, cell with vacuum): 33 s on 16 vCPUs (AMD EPYC).", "Together these used 14 vCPU-minutes."]}}